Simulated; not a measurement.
{"formula": "Ra2YCu2CoO7", "space_group": "Pmmm", "property": "magnetic ground state among collinear orders", "method": {"name": "r²SCAN+U (U = 3 eV on Cu and 2.3 eV on Co)", "program": "dft", "known_error": "On oxides and halides with a U in our tests, it told rightly whether a magnet has a net moment or is an antiferromagnet in 158 of 184, missed measured ordered moments by 0.3 μB on average, and gave an order to 10 of 11 that really have none."}, "notes": ["The moments are spins alone, and a site's is that within a sphere whose radius is about 0.4 of its atom's shortest bond.", "A label such as O4 counts that element's sites, in the structure's order.", "The values with spin–orbit coupling rest on a further run, with no atom moved and the spins started along c. All the others leave it out.", "Nearly all the compounds of Ra from which the hull is built are copies of like elements' compounds, so a missing competing phase is likelier than usual.", "In our tests on ten oxides and oxychlorides of divalent Cu, the gap in r²SCAN with a U missed measured ones by 0.4 eV on average, and was from 1.0 too narrow to 0.4 too wide.", "Where Cu is beyond divalent, the gap and the moments can be false: r²SCAN with a U gave both to LaCuO₃, whose films are paramagnetic metals (Wang et al., arXiv:2504.07369, 2025)."], "caution": "Some of these results are doubtful; see the notes after them.", "values": {"magnetic_order": "antiferromagnetic", "kind_of_order_is_decided_in_this_method": true, "net_moment_μB_per_formula_unit": 0.0, "site_moments_μB": {"Cu": [0.58, -0.58], "Co": [1.69, -1.69], "O4": [0.07, -0.07]}, "with_spin_orbit": {"sizes_of_spin_moments_μB": {"Cu": 0.58, "Co": 1.69}}, "without_it_on_the_same_k_points": {"sizes_of_spin_moments_μB": {"Cu": 0.58, "Co": 1.69}}, "list_of_orders": [{"order": "the ground state's order (spins opposed in all of the Cu–Cu pairs at 3.30 Å, all at 3.88 Å, all at 3.91 Å, all of the Co–Co pairs at 3.91 Å and all of the Co–Cu pairs at 4.36 Å)", "energy_meV_per_magnetic_atom": -77}, {"order": "spins opposed in all of the Cu–Cu pairs at 3.30 Å, all at 3.88 Å, all at 3.91 Å, all of the Co–Co pairs at 3.91 Å and none of the Co–Cu pairs at 4.36 Å", "energy_meV_per_magnetic_atom": -74}, {"order": "spins opposed in none of the Cu–Cu pairs at 3.30 Å, all at 3.88 Å, all at 3.91 Å, all of the Co–Co pairs at 3.91 Å and all of the Co–Cu pairs at 4.36 Å", "energy_meV_per_magnetic_atom": -74}, {"order": "Co opposed to Cu (spins opposed in none of the Cu–Cu pairs at 3.30 Å, none at 3.88 Å, none at 3.91 Å, none of the Co–Co pairs at 3.91 Å and all of the Co–Cu pairs at 4.36 Å)", "energy_meV_per_magnetic_atom": -2.0}, {"order": "parallel spins", "energy_meV_per_magnetic_atom": 0}]}, "structure": {"cell": {"a": 3.891, "b": 3.886, "c": 12.06}, "sites": [["Ra", "2q", 0, 0, 0.3118], ["Y", "1a", 0, 0, 0], ["Cu", "2t", 0.5, 0.5, 0.1318], ["Co", "1h", 0.5, 0.5, 0.5], ["O", "1d", 0.5, 0, 0.5], ["O", "2r", 0, 0.5, 0.118], ["O", "2s", 0.5, 0, 0.1171], ["O", "2t", 0.5, 0.5, 0.3513]], "relaxed_in": "r²SCAN+U (U = 3 eV on Cu and 2.3 eV on Co)", "starting_structure": "a guess, made by putting other elements into another crystal's structure, with its cell estimated from like compounds, by learned potentials and a fit to DFT's volumes"}, "ground_state": {"method": "r²SCAN+U", "program": "dft", "energy_above_hull_meV_per_atom": 41}, "notes_on_the_results": {"notes": ["By their coarse meshes of k-points, the list's energies can be several meV off.", "Spins are opposed in all of the Cu–Cu pairs at 3.18 Å and in all of the Co–Co pairs at 3.89 Å. The pairs that O bridges at over 140° are Co–O–Co at 3.89 Å (180°), all opposed; and Cu–O–Cu at 3.89 Å (170°), all opposed.", "This is the lowest state found from 18 collinear starts. The list's distances and energies, per Cu or Co atom, are from rougher runs with fewer k-points, on the structure relaxed from parallel spins. With the two compared states relaxed and with the full k-points, this state lies 96 meV per Cu or Co atom below parallel spins. The list leaves out further states, from −71 up. In the list, the states at −2.0 and 0 are metals.", "The electrons with a U may settle in several states, and this is the lowest that a search found in this cell. The orbitals with a U have less symmetry than the starting structure, and the atoms were free to follow. A run that starts from free atoms' orbitals, with high parallel spins, ends instead in a metal. Before DFT's relaxation, which may have begun from a structure that a learned potential had relaxed, that lies 4 meV per atom above the lowest state that a search of the orbitals finds."]}}